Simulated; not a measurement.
{"material": "amorphous Ge₂₉Sb₂₇Te₂₄Se₂₀", "family": "selector and phase-change alloys", "design": {"base": "Ge", "second": "Te", "second_percent": 24, "third": "Sb", "third_percent": 27, "fourth": "Se", "fourth_percent": 20}, "nominal_atomic_percent": {"Ge": 29.0, "Sb": 27.0, "Se": 20.0, "Te": 24.0}, "method": "One cell of this glass, which learned potentials quenched from the melt and DFT then relaxed. One cell's values scatter about the glass's. The melts were cooled under a load, which was chosen to bring six trial glasses near their measured densities. So fast a quench leaves more disorder than a real glass has, and the composition may really crystallise or unmix. VASP then calculated the cells in r²SCAN+rVV10 at one k-point, without spin. A cell counts as relaxed if no force is over 0.15 eV/Å. A learned potential proposes how the ions follow a strain or a field, and directions in which it slides are pinned. That can leave one cell's modulus a fifth too high. The moduli are Voigt's averages, an upper bound. Neighbours are counted within 0.4 Å of the sum of their covalent radii but not across four-membered rings, and their means are over the atoms. The mean bond length averages each kind of bond's median. The formation energy is from the elements' crystals and molecules, whose runs had their own cutoff and k-meshes, with no correction. The electrons' responses are plain r²SCAN's. The spectrum is of independent electrons on a finer mesh, with the empty bands raised by HSE06's shift. Tauc's line is fitted where α is 100,000 to 400,000 per cm. The index is at 1550 nm, from that spectrum alone. The index leaves out the defects' absorption, below the Tauc gap or under 0.25 eV in r²SCAN. A nearly gapless cell's index can be a fifth from the others'.", "check_against_measurements": {"summary": "Against measurements on chalcogenide films and glasses, this method's mean error, and its root-mean-square error in a change, were: density 3% low and 4% (32 cases, and 1 with no value); Young's modulus 14% low and 20% (32 cases); index 7% high and 11% (18 cases); dielectric constant κ 4% high and 24% (8 cases, and 2 with no value); Tauc gap 22% low and 29% (27 cases). Over amorphous materials of all sorts, they were 1% high and 2% for 50 bond lengths, and 1% high and 13% for 53 coordination numbers. Between like materials the Tauc gap did no better than predicting no change. There were too few cases to judge dielectric constant κ. No formation energy or thermal conductivity was compared.", "properties": {"density": {"bar": "met", "least_change_taken_as_resolved": "10%"}, "Young's modulus": {"bar": "missed, with an error in a change of 20%, against a bar of 13% and 44% for predicting no change", "least_change_taken_as_resolved": "22%"}, "refractive index": {"bar": "missed, with an error in a change of 11%, against a bar of 3.5% and 22% for predicting no change", "least_change_taken_as_resolved": "13%"}, "mean bond length": {"bar": "missed, with an error in a change of 2.7% among films, against a bar of 2% and 22% for predicting no change", "least_change_taken_as_resolved": "4%"}, "mean coordination number": {"bar": "missed, with an error in a change of 13% (15% among films), against a bar of 10% and 69% for predicting no change", "least_change_taken_as_resolved": "17%"}}, "failed": {"Tauc gap, between like materials": "an error in a change of 29%, against a bar of 9% and 24% for predicting no change"}}, "atoms_in_the_cell": {"Ge": 30, "Sb": 28, "Se": 21, "Te": 25}, "density_g_per_cm3": 5.459, "youngs_modulus_gpa": 28.86, "mean_coordination": 2.923, "mean_bond_length_angstrom": 2.69, "formation_energy_ev_per_atom": -0.005, "static_dielectric_constant": 37.203, "refractive_index": 4.678, "tauc_gap_ev": 0.562, "bulk_modulus_gpa": 21.735, "shear_modulus_gpa": 11.285, "electronic_dielectric_constant": 20.095, "hse06_gap_between_levels_at_gamma_ev": 0.587, "failures": [], "structure_from_the_learned_potential": {"cubic_cell_side_angstrom": 14.68, "positions_angstrom": {"Ge": [[12.15, 11.185, 13.487], [0.794, 5.617, 0.174], [8.695, 4.348, 7.362], [1.763, 9.854, 5.227], [13.891, 0.171, 10.524], [4.484, 7.921, 3.022], [2.689, 13.394, 7.823], [11.111, 3.412, 7.398], [14.25, 5.614, 12.644], [9.399, 2.438, 13.903], [1.791, 13.144, 3.498], [6.159, 4.24, 11.058], [7.551, 6.468, 8.181], [1.093, 12.913, 14.458], [7.799, 14.303, 11.019], [2.323, 6.474, 10.393], [3.621, 6.399, 12.666], [6.268, 8.24, 14.245], [4.147, 10.789, 5.248], [9.434, 8.499, 13.536], [9.48, 11.388, 5.904], [11.211, 12.296, 11.343], [14.166, 4.006, 9.16], [10.461, 8.526, 1.186], [0.871, 11.539, 10.454], [7.327, 14.524, 5.371], [8.297, 1.737, 9.754], [0.673, 0.703, 2.842], [9.055, 2.854, 2.88], [1.934, 1.165, 7.414]], "Sb": [[6.396, 11.177, 14.428], [13.257, 7.572, 4.8], [6.934, 7.071, 1.991], [5.52, 3.726, 4.856], [1.212, 7.75, 3.557], [12.027, 6.301, 1.267], [1.58, 5.104, 7.843], [10.914, 13.902, 3.623], [4.721, 13.069, 12.876], [11.602, 5.787, 13.113], [5.62, 12.179, 10.271], [2.18, 0.404, 13.294], [9.947, 13.317, 0.135], [13.143, 4.684, 5.169], [11.22, 14.223, 7.38], [1.027, 9.735, 7.773], [9.098, 11.208, 10.114], [6.944, 8.017, 6.002], [12.287, 3.475, 2.692], [1.314, 4.646, 4.818], [0.161, 3.245, 1.351], [10.691, 8.915, 9.313], [6.438, 0.722, 13.056], [3.385, 8.499, 8.876], [14.068, 1.506, 13.804], [10.2, 14.621, 12.232], [4.801, 3.227, 0.328], [14.263, 8.219, 1.106]], "Se": [[9.006, 12.814, 7.886], [8.731, 10.925, 13.251], [12.007, 4.973, 9.104], [7.228, 2.433, 7.713], [4.856, 14.104, 8.71], [8.789, 8.708, 2.865], [11.763, 12.093, 5.478], [0.253, 7.441, 11.266], [0.214, 3.608, 11.412], [11.562, 3.203, 13.058], [10.353, 1.093, 1.246], [11.685, 8.939, 12.56], [5.95, 5.751, 12.967], [8.486, 3.787, 11.045], [1.531, 13.929, 10.543], [3.055, 2.977, 8.441], [5.251, 10.262, 3.243], [0.355, 11.735, 4.766], [2.661, 4.35, 13.723], [9.683, 0.837, 5.317], [10.658, 1.591, 9.2]], "Te": [[3.384, 10.403, 10.975], [3.921, 13.427, 5.119], [12.297, 10.194, 2.016], [5.272, 5.546, 9.0], [8.434, 7.582, 10.357], [13.963, 7.53, 7.556], [0.172, 10.889, 13.047], [2.263, 1.948, 4.902], [4.239, 6.969, 5.663], [12.852, 12.607, 9.305], [3.583, 8.155, 14.653], [3.461, 0.861, 1.154], [4.63, 2.167, 11.373], [9.984, 8.862, 6.54], [6.562, 1.537, 3.257], [8.109, 5.036, 4.852], [8.432, 4.485, 0.772], [13.116, 1.059, 4.409], [13.633, 13.934, 0.905], [14.045, 1.541, 8.084], [5.99, 10.518, 7.114], [7.251, 13.602, 1.066], [4.144, 4.768, 2.61], [2.651, 11.682, 1.471], [8.127, 12.342, 3.777]]}}, "structure_relaxed_by_dft": {"cubic_cell_side_angstrom": 14.697, "positions_angstrom": {"Ge": [[12.309, 11.309, 13.826], [0.582, 5.497, 14.628], [8.758, 4.313, 7.434], [1.792, 9.829, 5.113], [13.93, 0.064, 10.568], [4.233, 7.729, 2.874], [2.633, 13.422, 7.928], [11.122, 3.29, 7.435], [14.113, 5.658, 12.456], [9.427, 2.373, 13.839], [1.884, 13.166, 3.506], [6.238, 4.3, 11.203], [7.656, 6.473, 8.271], [1.17, 12.978, 14.487], [7.727, 14.319, 10.924], [2.296, 6.462, 10.417], [3.632, 6.529, 12.766], [6.566, 8.005, 14.093], [4.202, 10.691, 5.171], [9.459, 8.659, 13.557], [9.552, 11.391, 5.899], [11.185, 12.331, 11.464], [14.174, 3.955, 9.148], [10.444, 8.813, 1.179], [0.768, 11.395, 10.439], [7.414, 14.299, 5.229], [8.287, 1.736, 9.75], [0.679, 0.67, 2.868], [9.06, 2.802, 3.026], [1.976, 1.199, 7.491]], "Sb": [[6.252, 11.133, 14.366], [13.24, 7.648, 4.665], [7.015, 6.967, 1.963], [5.448, 4.085, 4.964], [1.253, 7.648, 3.473], [12.088, 6.617, 0.988], [1.516, 5.138, 7.838], [11.126, 13.93, 3.551], [4.625, 13.03, 12.807], [11.468, 5.826, 12.915], [5.632, 12.168, 10.215], [2.179, 0.571, 13.435], [9.74, 13.29, 0.115], [12.88, 4.781, 4.964], [11.253, 14.267, 7.333], [0.918, 9.746, 7.638], [9.075, 11.283, 10.102], [7.026, 7.992, 6.075], [12.124, 4.008, 2.269], [1.1, 4.635, 4.912], [0.118, 3.36, 1.477], [10.8, 9.02, 9.47], [6.37, 0.64, 12.998], [3.237, 8.461, 8.79], [14.088, 1.541, 13.966], [10.015, 0.003, 12.311], [5.526, 2.784, 0.748], [14.694, 7.983, 0.826]], "Se": [[8.972, 12.891, 7.822], [8.64, 11.026, 13.146], [12.021, 4.943, 9.068], [7.229, 2.454, 7.744], [4.815, 14.163, 8.778], [8.904, 8.472, 2.949], [11.825, 12.159, 5.546], [0.19, 7.513, 11.158], [0.228, 3.638, 11.406], [11.627, 3.268, 13.179], [10.179, 1.03, 1.271], [11.771, 9.097, 12.687], [5.916, 5.608, 13.283], [8.549, 3.749, 11.139], [1.525, 13.765, 10.467], [3.03, 3.068, 8.508], [5.2, 10.039, 3.127], [0.412, 11.743, 4.733], [2.713, 4.652, 14.002], [9.662, 0.757, 5.161], [10.659, 1.554, 9.309]], "Te": [[3.354, 10.399, 10.869], [4.067, 13.307, 5.03], [12.245, 10.487, 1.942], [5.356, 5.696, 9.201], [8.455, 7.692, 10.434], [13.889, 7.527, 7.432], [0.275, 10.929, 13.128], [2.229, 2.019, 4.983], [4.352, 6.782, 5.665], [12.729, 12.609, 9.29], [3.835, 8.481, 14.597], [3.467, 0.793, 1.213], [4.567, 2.355, 11.628], [10.021, 8.904, 6.684], [6.543, 1.629, 3.289], [8.232, 5.02, 4.908], [8.357, 4.553, 0.906], [13.18, 0.997, 4.485], [13.691, 13.916, 0.965], [14.073, 1.476, 8.159], [5.959, 10.426, 7.168], [7.058, 13.464, 1.124], [4.192, 4.626, 2.481], [2.638, 11.65, 1.473], [8.18, 12.136, 3.702]]}}, "run_times": ["melt and quench on a learned NEP in LAMMPS, and an anneal on PET-MAD-S 1.6, 6 runs (96 to 104 atoms): 970 to 1,505 s each on 4 vCPUs (AMD EPYC).", "r²SCAN+rVV10 relaxation in VASP, 6 runs (96 to 104 atoms): 320 to 1,827 s each on 16 vCPUs (AMD EPYC).", "r²SCAN response to a field in VASP, with no result: 58 s on 16 vCPUs (Intel Xeon).", "r²SCAN+rVV10 elastic constants in VASP, 6 runs (96 to 104 atoms): 462 to 2,190 s each on 16 vCPUs (AMD EPYC, Intel Xeon).", "HSE06 levels in VASP, 4 runs (96 to 104 atoms): 204 to 299 s each on 16 vCPUs (AMD EPYC, Intel Xeon).", "r²SCAN optical spectrum in VASP, 4 runs (96 to 104 atoms): 489 to 876 s each on 16 vCPUs (AMD EPYC, Intel Xeon).", "r²SCAN response to a field in VASP, 3 runs (96 to 104 atoms): 3,728 to 4,540 s each on 16 vCPUs (AMD EPYC).", "r²SCAN+rVV10 force constants in VASP, 3 runs (96 to 104 atoms): 395 to 697 s each on 16 vCPUs (AMD EPYC)."]}